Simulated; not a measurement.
{"series": "Capture at the (+1/0) level of defects on a site of Si in 3C-SiC", "what_changes": "the atom that is put in", "about": "These values are gathered from the members' own records, and the series may have further members that aren't given here. A pair of members is compared in the methods that have both. The methods disagree on it if two put it in opposite orders, each by more than any stated margin, and it's otherwise too close to tell if one is within that margin. Signs are counted likewise. A percentage is null where the mean size is within the margin. Agreement between methods doesn't show that they're right.", "quantities": [{"quantity": "the level above the valence band, in eV", "methods_and_checks": ["DFT, in supercells of 120 to 224 sites, with the screened hybrid HSE06, r²SCAN with 1/ε∞ of exact exchange (DD-r²SCAN), the middle-range hybrid HISS and plain r²SCAN. Each has its own band edges and its own curves, along the line between the two charges' minima. A small v is a vacancy. HSE06's levels passed their lab check, missing 55 measured ones, mostly in Si, Ge and GaN, by 0.13 eV on average (10% of the gap), while HISS's and r²SCAN's failed it. HSE06's differences within a host missed by 0.14 eV, nearly their own mean size, its only three in oxides were about 0.4 eV too shallow, and no gate oxide or silicon nitride was checked."], "members": [{"member": "v_Si", "note": "Its own record has further notes. It's outside the gap in r²SCAN. The search for starts, in HSE06 or r²SCAN, met a state well under its own lowest v_Si(+1), at this charge or another, in which the host had rearranged further or another defect had formed. That state wasn't taken as a start.", "HSE06": 0.08, "DD-r²SCAN": 0.08, "HISS": 0.09, "r²SCAN": -0.09}, {"member": "Mg_Si", "HSE06": 0.47, "DD-r²SCAN": 0.6}, {"member": "Sc_Si", "note": "Its own record has further notes. It's outside the gap in r²SCAN.", "HSE06": 0.05, "HISS": 0.27}, {"member": "V_Si", "HSE06": 1.16, "HISS": 1.12}, {"member": "Cr_Si", "HISS": 0.09, "r²SCAN": 0.08}, {"member": "Mn_Si", "note": "Its own record has further notes.", "HSE06": 1.14, "DD-r²SCAN": 1.31, "HISS": 1.23, "r²SCAN": 1.08}, {"member": "Fe_Si", "note": "Its own record has further notes.", "HSE06": 0.55, "DD-r²SCAN": 0.69, "r²SCAN": 0.5}, {"member": "Co_Si", "note": "Its own record has further notes.", "DD-r²SCAN": 1.09, "HISS": 0.98, "r²SCAN": 0.92}, {"member": "Ni_Si", "HSE06": 0.5, "DD-r²SCAN": 0.61, "HISS": 0.56, "r²SCAN": 0.41}, {"member": "Cu_Si", "note": "Its own record has further notes.", "HISS": 0.26, "r²SCAN": 0.06}, {"member": "Zn_Si", "note": "Its own record has further notes.", "HISS": 0.54}, {"member": "Mo_Si", "HSE06": 1.27, "HISS": 1.39, "r²SCAN": 0.93}, {"member": "Ru_Si", "HSE06": 0.8, "HISS": 0.98, "r²SCAN": 0.55}, {"member": "Rh_Si", "DD-r²SCAN": 1.83, "r²SCAN": 1.37}, {"member": "Ag_Si", "DD-r²SCAN": 0.5}, {"member": "W_Si", "DD-r²SCAN": 1.82, "HISS": 1.97, "r²SCAN": 1.38}, {"member": "Ir_Si", "HSE06": 1.85, "HISS": 2.12, "r²SCAN": 1.52}, {"member": "Pt_Si", "note": "Its own record has further notes.", "HSE06": 1.21, "DD-r²SCAN": 1.33, "HISS": 1.4, "r²SCAN": 0.92}, {"member": "Au_Si", "HSE06": 0.55, "DD-r²SCAN": 0.66, "r²SCAN": 0.34}]}, {"quantity": "the mean of the two charges' relaxation energies, in eV", "methods_and_checks": ["DFT, in supercells of 120 to 224 sites, with the screened hybrid HSE06, r²SCAN with 1/ε∞ of exact exchange (DD-r²SCAN), the middle-range hybrid HISS and plain r²SCAN. Each has its own band edges and its own curves, along the line between the two charges' minima. A small v is a vacancy. These missed their lab check: 20 in HSE06, mostly in GaN, were too large by 0.17 eV on average (53% of their mean), as an offset and not a factor, though changes within a host were good to 28%."], "members": [{"member": "v_Si", "note": "Its own record has further notes. DD-r²SCAN's, HISS's and r²SCAN's rest on an extended curve."}, {"member": "Mg_Si"}, {"member": "Sc_Si", "note": "Its own record has further notes. HSE06's and DD-r²SCAN's rest on an extended curve. In HSE06, DD-r²SCAN and HISS Sc_Si(0) changes its electronic state on the way to the conduction band, probably as its remaining hole hops to the carrier's atom.", "HSE06": 0.4, "DD-r²SCAN": 0.45}, {"member": "V_Si", "DD-r²SCAN": 0.36, "r²SCAN": 0.31}, {"member": "Cr_Si", "HSE06": 0.34, "DD-r²SCAN": 0.34, "HISS": 0.36}, {"member": "Mn_Si", "note": "Its own record has further notes.", "HSE06": 0.37, "DD-r²SCAN": 0.36, "HISS": 0.34}, {"member": "Fe_Si", "note": "Its own record has further notes.", "HSE06": 0.29, "DD-r²SCAN": 0.29, "HISS": 0.32}, {"member": "Co_Si", "note": "Its own record has further notes.", "HSE06": 0.41, "DD-r²SCAN": 0.42, "HISS": 0.31, "r²SCAN": 0.3}, {"member": "Ni_Si", "HISS": 0.31}, {"member": "Cu_Si", "note": "Its own record has further notes.", "r²SCAN": 0.14}, {"member": "Zn_Si", "note": "Its own record has further notes.", "HSE06": 0.31, "HISS": 0.41}, {"member": "Mo_Si", "HISS": 0.36, "r²SCAN": 0.3}, {"member": "Ru_Si"}, {"member": "Rh_Si", "HSE06": 0.31, "DD-r²SCAN": 0.31, "HISS": 0.34, "r²SCAN": 0.27}, {"member": "Ag_Si"}, {"member": "W_Si", "HSE06": 0.31, "DD-r²SCAN": 0.32}, {"member": "Ir_Si", "HSE06": 0.29, "DD-r²SCAN": 0.29}, {"member": "Pt_Si", "note": "Its own record has further notes.", "HSE06": 0.3, "DD-r²SCAN": 0.29, "HISS": 0.31, "r²SCAN": 0.26}, {"member": "Au_Si"}]}, {"quantity": "the classical barrier to capturing an electron, in eV, where the level is in the gap and the curves give one under 2.5"}, {"quantity": "the classical barrier to capturing a hole, in eV, where the level is in the gap and the curves give one under 2.5", "methods_and_checks": ["DFT, in supercells of 120 to 224 sites, with the screened hybrid HSE06, r²SCAN with 1/ε∞ of exact exchange (DD-r²SCAN), the middle-range hybrid HISS and plain r²SCAN. Each has its own band edges and its own curves, along the line between the two charges' minima. A small v is a vacancy. These missed their lab check: half of 16 in HSE06 were 0.12 to 2.3 eV where the measured activation energy is under 0.09, so a high one doesn't show that the real capture is slow."], "members": [{"member": "v_Si", "note": "Its own record has further notes. DD-r²SCAN's rests on an extended curve.", "HSE06": 0.02, "DD-r²SCAN": 0.01, "HISS": 0.05}, {"member": "Mg_Si", "note": "HSE06's and DD-r²SCAN's rest on an extended curve.", "HSE06": 0.02, "DD-r²SCAN": 0.07, "HISS": 0.06, "r²SCAN": 0.0}, {"member": "Sc_Si", "note": "Its own record has further notes. HSE06's and DD-r²SCAN's rest on an extended curve.", "HSE06": 0.08, "DD-r²SCAN": 0.03, "HISS": 0.03}, {"member": "V_Si"}, {"member": "Cr_Si", "HSE06": 0.03, "DD-r²SCAN": 0.01, "HISS": 0.05, "r²SCAN": 0.04}, {"member": "Mn_Si", "note": "Its own record has further notes."}, {"member": "Fe_Si", "note": "Its own record has further notes. HSE06's, DD-r²SCAN's, HISS's and r²SCAN's rest on an extended curve.", "HSE06": 0.08, "r²SCAN": 0.08}, {"member": "Co_Si", "note": "Its own record has further notes."}, {"member": "Ni_Si", "note": "HSE06's, DD-r²SCAN's and HISS's rest on an extended curve.", "HSE06": 0.07, "HISS": 0.07}, {"member": "Cu_Si", "note": "Its own record has further notes. DD-r²SCAN's rests on an extended curve.", "HSE06": 0.0, "DD-r²SCAN": 0.01, "HISS": 0.0, "r²SCAN": 0.01}, {"member": "Zn_Si", "note": "Its own record has further notes. HSE06's, DD-r²SCAN's and HISS's rest on an extended curve.", "HSE06": 0.0, "DD-r²SCAN": 0.03, "HISS": 0.02, "r²SCAN": 0.01}, {"member": "Mo_Si", "note": "HSE06's, DD-r²SCAN's, HISS's and r²SCAN's rest on an extended curve."}, {"member": "Ru_Si", "note": "HISS's rests on an extended curve."}, {"member": "Rh_Si"}, {"member": "Ag_Si", "note": "r²SCAN's rests on an extended curve.", "HSE06": 0.05, "r²SCAN": 0.0}, {"member": "W_Si", "note": "HSE06's and r²SCAN's rest on an extended curve."}, {"member": "Ir_Si"}, {"member": "Pt_Si", "note": "Its own record has further notes. HSE06's, DD-r²SCAN's, HISS's and r²SCAN's rest on an extended curve."}, {"member": "Au_Si", "note": "HSE06's, DD-r²SCAN's and r²SCAN's rest on an extended curve.", "r²SCAN": 0.04}]}]}